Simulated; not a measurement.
{"material": "HfMo₂ on AlN(0001)", "family": "contacts to nitride semiconductors", "design": {"semiconductor": "AlN", "face": "(0001)", "contact": "HfMo2"}, "name": "HfMo₂ on AlN(0001)", "semiconductor": "AlN", "semiconductor_face": "(0001)", "contact": "HfMo2", "contact_structure": "relaxed from COD 1522747", "contact_space_group": "Fd-3m", "spin": "none, so any magnetic order is left out", "terminating_element": null, "segregated_element": null, "method": "Periodic cells of alternating semiconductor and contact, each with two interfaces and its own orientation of the contact, which takes the strain. The learned potential PET-MAD chose each cell's endings and arrangement. Our DFT code then relaxed all but the semiconductor's middle in r²SCAN (PAW, 480 eV). A barrier joins r²SCAN's Fermi level to the bulk's HSE06 band edges through the electrostatic potential in that middle, with spin–orbit coupling in the valence edge. It is the named face's, and the interface energy is the mean of that face's and the opposite one's. The interface energy is against the bulk semiconductor and the strained contact, whose strain energy is the learned potential's, at the chemical potentials given, which are in the middle of any range that is left free, and against the pure element for any added atoms. That with no reservoir has each cell at the potentials that favour it least, of those that the two crystals allow. A relaxation has settled once its forces are under 0.12 eV/Å and the next step promises under 0.03 eV, or once they are under 0.35 eV/Å and two steps have gained under 0.03 eV.", "check_against_measurements": {"summary": "This method failed its comparison with measurements on such contacts. Against published electron barriers of 13 contacts on GaN and AlN, it was 1.16 eV off (root mean square), though studies of n-type and p-type layers differ by more than that among themselves. Within one study, the difference between two contacts was 1.00 eV off, which is worse than the 0.42 eV of predicting none. AlGaN₂, BN, most compounds and interface energies are unchecked. That comparison came before the search was made to favour stoichiometric faces, and a rerun of most of its cases was still worse than predicting none. The calculated gaps of GaN and AlN are 3.15 and 5.61 eV, against a measured 3.43 (Liu et al., MRS Proceedings) and 6.02 (Physical Review B 82, 075208, 2010). So these values are this method's, and aren't known to be a real contact's.", "properties": {}}, "notes": ["with one cell, the barrier is that of the arrangement found, and another search could give a different one", "on this polar face the barrier is rough, as the potential's slope in the semiconductor's middle is followed in a straight line to the face", "every interface is clean and at 0 K; the search lets the outer 3 to 4 Å of each crystal mix, which for a reactive metal can take up most or all of the contact, as that may be only 11 Å thick", "the search is short and can miss the lowest arrangement, and the barriers have no image lowering or band bending", "the k-mesh is shifted to leave out the zone's centre, so states at a band's very edge aren't sampled; a negative barrier means that the Fermi level lies in the band, and its size is rough", "VASP supplied the band edges' small steps from the k-mesh to the true extrema, and the spin–orbit shift", "in choosing the cells, any more or less N than a stoichiometric face has was priced at whichever end of the semiconductor's range of chemical potentials favours it least", "the search could add or remove outer atoms, so the element that meets the contact needn't be the one that usually ends this face"], "electron_barrier_eV": 2.86, "hole_barrier_eV": 2.75, "hse06_band_gap_eV": 5.61, "interface_energy_J_per_m2": 1.73, "interface_energy_with_no_reservoir_J_per_m2": 1.85, "values_are": "means over the cells", "cells_without_a_result": 0, "barrier_standard_error_eV": 0.27, "barrier_standard_error_is": "from the 0.27 eV by which such a contact's cells usually scatter", "chemical_potentials_against_the_elements_eV": {"Al": -1.63, "N": -1.63, "Hf": -0.25, "Mo": -0.13}, "cells": [{"contact_face": "(111)", "contact_strains_percent": [0.8, 0.8], "area_angstrom2": 25.1, "formula": "Al27Hf8Mo13N27", "electron_barrier_eV": 2.86, "hole_barrier_eV": 2.75, "interface_energy_J_per_m2": 1.73, "rough_electron_barrier_at_the_opposite_face_eV": 1.34, "k_mesh": [6, 6, 1], "largest_force_eV_per_angstrom": 0.117, "relaxation_settled": true, "thickest_mixed_layer_angstrom": 0.0, "contact_atoms": 21, "contact_atoms_over_3.6_angstrom_from_the_semiconductors": 15, "structure_from_the_learned_potential": {"lattice_angstrom": [[0.0, 5.38, 0.0], [-4.659, -2.69, 0.0], [1.521, -0.91, 37.61]], "species": ["Mo", "Mo", "Mo", "Hf", "Mo", "Hf", "N", "N", "N", "Al", "Al", "Al", "N", "N", "N", "Al", "Al", "Al", "N", "N", "N", "Al", "Al", "Al", "N", "N", "N", "Al", "Al", "Al", "N", "N", "N", "Al", "Al", "Al", "N", "N", "N", "Al", "Al", "Al", "N", "N", "N", "Al", "Al", "Al", "N", "N", "N", "Al", "Al", "Al", "N", "N", "N", "Al", "Al", "Al", "Hf", "Mo", "Hf", "Mo", "Mo", "Mo", "Hf", "Mo", "Hf", "Mo", "Mo", "Mo", "Hf", "Mo", "Hf"], "cartesian_positions_angstrom": [[-0.748, -0.433, -14.28], [-0.777, 2.242, -14.281], [-3.076, 0.879, -14.272], [-3.097, 3.584, -12.574], [-1.556, 0.894, -12.048], [-0.0, 3.584, -11.88], [-3.14, 0.018, -10.343], [-1.519, 2.709, -10.344], [-4.658, 2.646, -10.341], [-4.649, -0.948, -9.657], [-3.067, 1.824, -9.655], [-1.599, -0.882, -9.654], [-4.658, -0.905, -7.804], [-3.099, 1.797, -7.802], [-1.561, -0.894, -7.802], [-0.001, 5.375, -7.159], [-3.11, 0.002, -7.158], [-1.55, 2.69, -7.158], [-3.108, 0.0, -5.291], [-0.001, -0.002, -5.291], [-1.552, 2.689, -5.291], [0.0, 1.792, -4.661], [-1.554, 4.483, -4.662], [-3.106, 1.793, -4.662], [0.0, 1.793, -2.781], [-1.553, 4.483, -2.781], [-3.106, 1.793, -2.781], [-3.106, 0.0, -2.193], [0.0, 0.0, -2.193], [-1.553, 2.69, -2.193], [-3.106, 0.0, -0.294], [0.0, 0.0, -0.294], [-1.553, 2.69, -0.294], [0.0, 1.793, 0.294], [-1.553, 4.483, 0.294], [-3.106, 1.793, 0.294], [0.0, 1.793, 2.193], [-1.553, 4.483, 2.193], [-3.106, 1.793, 2.193], [-3.106, 0.0, 2.781], [0.0, 0.0, 2.781], [-1.553, 2.69, 2.781], [-3.106, 0.0, 4.701], [0.0, -0.0, 4.694], [-1.553, 2.69, 4.682], [-0.008, 1.795, 5.259], [-1.55, 4.476, 5.259], [-3.101, 1.8, 5.259], [-3.095, 1.807, 7.179], [-1.546, 4.469, 7.179], [-0.015, 1.797, 7.179], [-3.105, 0.001, 7.691], [0.0, 0.002, 7.72], [-1.553, 2.691, 7.786], [-3.106, 0.001, 9.578], [-0.001, 0.001, 9.643], [-1.554, 2.691, 9.781], [-3.172, 1.734, 10.242], [-4.575, -0.922, 10.242], [-1.574, -0.809, 10.243], [-1.552, 2.689, 12.32], [-0.0, 5.377, 12.438], [-3.105, 0.0, 13.048], [-3.12, 2.686, 14.726], [-0.769, 1.323, 14.726], [-0.767, 4.042, 14.728], [-3.107, -0.007, 16.349], [-1.556, 2.68, 16.876], [-0.002, 5.371, 17.423], [-0.003, 2.677, 19.034], [-2.334, 1.332, 19.035], [-2.333, 4.021, 19.034], [-0.005, 5.368, 20.647], [-3.111, -0.014, 21.197], [-1.56, 2.677, 21.734]]}, "structure_relaxed_in_r2scan": {"lattice_angstrom": [[0.0, 5.38, 0.0], [-4.659, -2.69, 0.0], [1.55, -0.86, 37.722]], "species": ["Mo", "Mo", "Mo", "Hf", "Mo", "Hf", "N", "N", "N", "Al", "Al", "Al", "N", "N", "N", "Al", "Al", "Al", "N", "N", "N", "Al", "Al", "Al", "N", "N", "N", "Al", "Al", "Al", "N", "N", "N", "Al", "Al", "Al", "N", "N", "N", "Al", "Al", "Al", "N", "N", "N", "Al", "Al", "Al", "N", "N", "N", "Al", "Al", "Al", "N", "N", "N", "Al", "Al", "Al", "Hf", "Mo", "Hf", "Mo", "Mo", "Mo", "Hf", "Mo", "Hf", "Mo", "Mo", "Mo", "Hf", "Mo", "Hf"], "cartesian_positions_angstrom": [[-0.779, -0.467, -14.35], [-0.797, 2.188, -14.328], [-3.088, 0.858, -14.344], [-3.106, 3.573, -12.806], [-1.547, 0.912, -11.972], [0.007, 3.583, -11.909], [-3.126, 0.047, -10.267], [-1.503, 2.684, -10.265], [-4.687, 2.649, -10.268], [-4.631, -0.942, -9.654], [-3.08, 1.84, -9.652], [-1.606, -0.897, -9.656], [-4.65, -0.905, -7.763], [-3.103, 1.804, -7.762], [-1.563, -0.9, -7.764], [-0.004, 5.375, -7.166], [-3.108, 0.006, -7.166], [-1.546, 2.689, -7.166], [-3.107, 0.001, -5.271], [-0.001, -0.002, -5.271], [-1.551, 2.69, -5.271], [0.0, 1.792, -4.676], [-1.554, 4.483, -4.676], [-3.105, 1.794, -4.676], [0.0, 1.793, -2.781], [-1.553, 4.483, -2.781], [-3.106, 1.793, -2.781], [-3.106, 0.0, -2.193], [0.0, 0.0, -2.193], [-1.553, 2.69, -2.193], [-3.106, 0.0, -0.294], [0.0, 0.0, -0.294], [-1.553, 2.69, -0.294], [0.0, 1.793, 0.294], [-1.553, 4.483, 0.294], [-3.106, 1.793, 0.294], [0.0, 1.793, 2.193], [-1.553, 4.483, 2.193], [-3.106, 1.793, 2.193], [-3.106, 0.0, 2.781], [0.0, 0.0, 2.781], [-1.553, 2.69, 2.781], [-3.107, 0.0, 4.684], [-0.0, -0.001, 4.676], [-1.552, 2.69, 4.664], [-0.01, 1.793, 5.277], [-1.55, 4.474, 5.277], [-3.099, 1.802, 5.276], [-3.096, 1.808, 7.17], [-1.544, 4.466, 7.17], [-0.019, 1.796, 7.17], [-3.105, -0.001, 7.716], [0.0, 0.001, 7.755], [-1.554, 2.689, 7.834], [-3.106, -0.001, 9.567], [-0.0, -0.0, 9.642], [-1.553, 2.69, 9.784], [-3.176, 1.719, 10.288], [-4.56, -0.921, 10.29], [-1.581, -0.8, 10.29], [-1.555, 2.689, 12.348], [-0.001, 5.382, 12.456], [-3.106, 0.002, 13.139], [-3.119, 2.686, 14.768], [-0.777, 1.33, 14.769], [-0.774, 4.039, 14.769], [-3.112, -0.01, 16.361], [-1.558, 2.68, 16.929], [-0.004, 5.373, 17.45], [-0.005, 2.679, 19.07], [-2.335, 1.334, 19.066], [-2.334, 4.025, 19.07], [-0.006, 5.366, 20.695], [-3.11, -0.012, 21.209], [-1.558, 2.681, 21.768]]}}], "notes_on_the_results": {"notes": ["the search could add or remove atoms at the chemical potentials given, as if from a reservoir, and the interface energy includes what that gained; had the two crystals been their only source, with pure elements left over, the same cells would give 1.85 J/m², or less if those elements reacted in turn"]}, "run_times": ["structure search with the learned potential PET-MAD (75 atoms): 385 s on 16 vCPUs (AMD EPYC).", "r²SCAN relaxation in our DFT code (75 atoms): 158 s on 16 vCPUs (AMD EPYC).", "r²SCAN single point in our DFT code (75 atoms): 181 s on 16 vCPUs (AMD EPYC)."]}